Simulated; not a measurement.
{"material": "amorphous SiO₂/largely crystalline HfO₂ with an oxide layer of 75% V and 25% Sr", "family": "dipole layers between amorphous silica and largely crystalline hafnia", "design": {"dopant": "V", "codopant": "Sr", "share": 25}, "added_cations_1e14_per_cm2": {"Sr": 1.81, "V": 5.44}, "method": "Learned potentials made this structure. NEP89 quenched the two films, and PET-MAD relaxed them, and then, with every mass set to 25 u, melted the middle of the stack at 5000 K, held it at 3200 K for 4.5 ps, cooled it to 1400 K in 9 ps and then to 100 K, and relaxed it. r²SCAN at 500 eV (PAW, Γ point, dipole correction) then relaxed it for up to 12 steps, towards 0.12 eV/Å. Atoms tagged 0 stayed where the potentials put them, and those tagged 2 moved as one body. The undoped stacks' and crystalline oxides' values were calculated beforehand in the DFT code, with the same PAW files. A threshold shift is the vacuum step of a blank, which is the same stack with a layer of HfO₂, less this stack's.", "check_against_measurements": "This method missed its check: for six elements, differences between mean shifts were 0.32 V off, where 0.25 was allowed and predicting no change gives 0.44. That supports a large change's direction, and not its size. The other quantities are unchecked. Measured with Sr alone, in other stacks: the most negative of five caps of unknown dose (Kirsch et al., Applied Physics Letters, 2008), whose shifts were 0.25 to 0.6 V in size (Sivasubramani et al., VLSI Symposium 2007). No measured shift was compared for V.", "limits": "There is no silicon channel, gate metal or fixed charge, and the layer was put at the interface by hand. The potentials have no explicit long-range electrostatics. PET-MAD's energies favour large dipoles more than r²SCAN's do, so it probably exaggerates differences between layers. The slab's free faces can set its gap. The melt's height is fixed by an assumed volume for each oxide, which the added thickness mostly repeats.", "note": "This is one small glass. Its step scatters from glass to glass by 0.6 to 1.2 V, depending on the layer, so only the mean of many is a prediction. A state's shares are as the DFT code divides it among the atoms, and another division would give other shares.", "zero_of_the_shifts": "The blank only adds HfO₂ to HfO₂, which should shift nothing, yet its vacuum step lies 0.26 ± 0.05 V from that of the stack with no layer, for an unknown cause. So the zero of these shifts is unsure by about that much, and those from the blank were mostly more negative than the measured ones.", "threshold_shift_of_all_cells_V": {"mean": -0.378, "standard_error": 0.071, "cells": 126, "mean_from_the_stack_with_no_layer": -0.111}, "r2SCAN": {"vacuum_step_hafnia_less_silica_eV": -0.689, "slab_gap_eV": 2.517, "highest_filled_state_shares": {"O": 0.93, "Si": 0.0, "Hf": 0.06, "V": 0.01, "Sr": 0.0}, "lowest_empty_state_shares": {"O": 0.27, "Si": 0.01, "Hf": 0.02, "V": 0.7, "Sr": 0.0}, "threshold_shift_V": -1.239, "largest_force_left_eV_per_angstrom": 0.092, "dopants": {"Sr": {"effective_coordination_number": 5.99, "oxygen_bond_angstrom": 2.587, "share_of_its_oxygens_on_Si": 0.38, "share_of_its_oxygens_on_Hf": 0.46}, "V": {"effective_coordination_number": 3.76, "oxygen_bond_angstrom": 1.704, "share_of_its_oxygens_on_Si": 0.23, "share_of_its_oxygens_on_Hf": 0.41}}, "Si_O_Si_bridges": 44, "oxygens_on_one_Si": 8, "O_O_bonds": 0}, "structure_from_the_learned_potentials": {"cell_angstrom": [10.5, 10.5, 30.0], "elements": "O O O O Si O O Si Si Si O O Si O O O O Si Si O O O O O Si Si O Si O O O O O Si Si Si O Si Si Si Si O O O O O O Si O O O O O O O O O O Si Si Si O O Si O O Si O O O Si O O O O O Hf O O Hf O O O O Hf O O O O O O O Hf O Hf O Hf O O Hf O O Hf Hf Hf Hf O Hf Hf O O Hf O O Hf O O O O O O Hf Hf O Hf O O O O O Hf Hf Hf O O Hf O Hf O O Hf O O O V O O O Sr O O O O O O V O Sr V V O O V O O O O V O", "tags": "1011010000011000100100010110010101111111100011011001010111101110100100012111122221221221111122111222111211122112121221212111211212122222122112221111111111111111111111111", "positions_angstrom": [[3.318, 7.442, 9.483], [8.428, 9.501, 7.498], [1.119, 2.641, 9.746], [5.364, 7.784, 16.973], [6.46, 1.243, 6.021], [6.742, 7.515, 12.102], [7.334, 5.438, 5.738], [0.918, 10.482, 6.536], [5.293, 10.36, 8.266], [8.407, 6.592, 6.197], [3.147, 2.494, 6.104], [0.117, 5.803, 15.023], [8.032, 7.699, 11.175], [2.041, 4.934, 6.075], [6.105, 4.55, 7.988], [6.341, 0.931, 7.614], [5.142, 0.092, 9.852], [0.314, 2.493, 8.348], [7.405, 8.448, 8.193], [1.856, 10.374, 10.254], [0.814, 1.424, 7.258], [8.409, 8.034, 5.366], [5.873, 8.886, 7.805], [4.774, 5.247, 10.184], [0.693, 5.272, 6.942], [5.838, 1.414, 10.504], [5.532, 1.561, 12.07], [3.574, 0.929, 6.15], [9.287, 2.164, 8.741], [5.286, 2.733, 9.739], [3.861, 0.274, 7.625], [3.361, 0.216, 12.548], [2.281, 0.068, 5.638], [0.706, 9.599, 9.372], [10.325, 8.449, 12.846], [9.868, 5.591, 12.054], [4.687, 8.224, 14.19], [1.739, 6.901, 9.464], [8.955, 1.221, 10.013], [9.427, 4.722, 14.767], [1.9, 0.207, 11.861], [7.872, 6.982, 7.689], [10.147, 10.115, 5.587], [5.003, 0.852, 5.352], [9.028, 8.742, 11.95], [0.697, 8.063, 9.9], [0.218, 3.897, 7.607], [4.381, 1.327, 13.187], [1.365, 1.728, 12.149], [9.927, 5.966, 6.171], [1.153, 6.205, 8.17], [1.894, 2.504, 15.888], [7.592, 0.254, 5.361], [1.049, 9.494, 12.576], [3.555, 4.084, 8.115], [7.396, 1.086, 10.263], [3.982, 6.798, 12.158], [8.922, 5.03, 13.246], [0.463, 2.736, 11.249], [6.264, 4.364, 6.356], [3.672, 6.313, 10.666], [9.816, 10.354, 9.747], [8.863, 6.283, 10.966], [4.898, 4.13, 9.029], [9.51, 2.023, 11.301], [6.743, 2.852, 5.907], [3.355, 4.049, 6.49], [0.266, 4.292, 11.654], [0.94, 9.397, 7.74], [4.732, 4.597, 5.801], [8.635, 9.6, 5.889], [7.582, 8.389, 9.791], [4.558, 9.533, 22.833], [0.251, 2.874, 19.758], [0.672, 7.898, 20.7], [10.215, 1.328, 17.271], [9.453, 4.306, 19.176], [7.327, 0.787, 24.593], [2.029, 9.532, 22.627], [0.787, 2.534, 24.215], [7.326, 7.789, 24.604], [2.246, 8.591, 16.239], [7.326, 4.282, 24.599], [4.883, 4.288, 24.641], [4.453, 0.677, 19.147], [4.883, 7.782, 24.644], [4.562, 2.536, 22.828], [8.758, 9.647, 19.255], [5.925, 0.903, 20.542], [8.482, 4.276, 20.997], [8.454, 0.881, 21.018], [0.323, 6.884, 12.507], [6.032, 2.534, 24.222], [9.805, 9.533, 22.836], [9.263, 7.221, 15.785], [2.654, 6.972, 18.569], [7.051, 2.591, 20.605], [4.885, 0.786, 24.644], [7.278, 6.042, 22.644], [6.03, 9.533, 24.225], [3.58, 2.74, 13.476], [3.284, 7.771, 20.932], [9.688, 0.979, 19.318], [0.781, 6.034, 24.218], [2.055, 2.432, 20.461], [1.916, 9.506, 20.487], [3.262, 0.693, 21.001], [3.444, 7.784, 23.113], [6.026, 6.035, 24.225], [2.755, 4.342, 20.876], [0.74, 9.321, 18.628], [8.691, 7.786, 23.126], [2.976, 4.986, 15.098], [7.276, 9.535, 22.64], [6.828, 5.942, 20.473], [4.56, 6.036, 22.825], [10.139, 4.288, 24.646], [0.267, 5.745, 19.62], [2.08, 7.787, 24.591], [5.917, 4.152, 20.648], [9.807, 6.037, 22.832], [1.978, 6.187, 20.507], [7.129, 9.567, 20.498], [3.094, 2.11, 18.86], [3.446, 4.285, 23.11], [0.743, 0.628, 20.539], [8.415, 7.757, 20.962], [2.033, 2.536, 22.627], [5.94, 7.828, 20.709], [2.08, 4.281, 24.584], [4.683, 7.841, 19.085], [3.448, 0.784, 23.11], [8.694, 4.286, 23.125], [10.14, 0.785, 24.644], [9.809, 2.538, 22.832], [0.785, 9.532, 24.217], [0.147, 7.252, 17.349], [8.697, 0.785, 23.122], [2.08, 0.782, 24.581], [3.27, 9.516, 18.894], [9.601, 7.698, 19.329], [2.03, 6.04, 22.631], [10.138, 7.782, 24.648], [7.282, 2.54, 22.638], [6.782, 8.613, 16.492], [8.321, 5.357, 15.791], [5.477, 6.042, 18.93], [8.198, 8.069, 17.388], [5.96, 5.212, 16.571], [5.88, 9.514, 18.86], [7.355, 7.871, 15.072], [4.641, 3.175, 15.996], [5.63, 5.754, 14.16], [2.107, 5.78, 10.612], [8.265, 5.993, 18.98], [0.232, 2.668, 16.385], [9.815, 3.142, 14.937], [2.314, 7.123, 14.223], [5.438, 7.111, 13.272], [3.262, 3.38, 15.1], [7.145, 2.495, 15.762], [5.546, 1.551, 17.709], [1.639, 8.146, 17.665], [6.816, 10.312, 16.207], [10.474, 3.996, 17.338], [4.995, 0.893, 14.604], [8.274, 2.546, 18.959], [5.991, 1.432, 16.048], [10.091, 8.449, 14.434]]}, "structure_after_r2SCAN": {"cell_angstrom": [10.5, 10.5, 30.0], "elements": "O O O O Si O O Si Si Si O O Si O O O O Si Si O O O O O Si Si O Si O O O O O Si Si Si O Si Si Si Si O O O O O O Si O O O O O O O O O O Si Si Si O O Si O O Si O O O Si O O O O O Hf O O Hf O O O O Hf O O O O O O O Hf O Hf O Hf O O Hf O O Hf Hf Hf Hf O Hf Hf O O Hf O O Hf O O O O O O Hf Hf O Hf O O O O O Hf Hf Hf O O Hf O Hf O O Hf O O O V O O O Sr O O O O O O V O Sr V V O O V O O O O V O", "tags": "1011010000011000100100010110010101111111100011011001010111101110100100012111122221221221111122111222111211122112121221212111211212122222122112221111111111111111111111111", "positions_angstrom": [[3.286, 7.433, 9.55], [8.428, 9.501, 7.498], [1.107, 2.645, 9.753], [5.674, 8.015, 17.179], [6.46, 1.243, 6.021], [6.697, 7.514, 12.062], [7.334, 5.438, 5.738], [0.918, 10.482, 6.536], [5.293, 10.36, 8.266], [8.407, 6.592, 6.197], [3.147, 2.494, 6.104], [0.298, 5.83, 15.127], [8.04, 7.673, 11.203], [2.041, 4.934, 6.075], [6.105, 4.55, 7.988], [6.341, 0.931, 7.614], [5.142, 0.083, 9.848], [0.314, 2.493, 8.348], [7.405, 8.448, 8.193], [1.854, 10.352, 10.262], [0.814, 1.424, 7.258], [8.409, 8.034, 5.366], [5.873, 8.886, 7.805], [4.749, 5.236, 10.189], [0.693, 5.272, 6.942], [5.839, 1.407, 10.497], [5.539, 1.528, 12.061], [3.574, 0.929, 6.15], [9.287, 2.164, 8.741], [5.276, 2.726, 9.734], [3.861, 0.274, 7.625], [3.36, 0.201, 12.58], [2.281, 0.068, 5.638], [0.698, 9.587, 9.377], [10.344, 8.42, 12.904], [9.873, 5.562, 12.156], [4.821, 8.014, 14.286], [1.712, 6.885, 9.484], [8.953, 1.213, 10.006], [9.587, 4.758, 14.937], [1.904, 0.191, 11.872], [7.872, 6.982, 7.689], [10.147, 10.115, 5.587], [5.003, 0.852, 5.352], [9.018, 8.69, 12.038], [0.666, 8.048, 9.9], [0.218, 3.897, 7.607], [4.404, 1.312, 13.196], [1.366, 1.709, 12.149], [9.927, 5.966, 6.171], [1.153, 6.205, 8.17], [2.165, 2.599, 15.975], [7.592, 0.254, 5.361], [1.052, 9.471, 12.571], [3.555, 4.084, 8.115], [7.394, 1.079, 10.246], [3.937, 6.69, 12.21], [9.024, 5.016, 13.424], [0.457, 2.721, 11.264], [6.264, 4.364, 6.356], [3.623, 6.265, 10.698], [9.808, 10.34, 9.747], [8.836, 6.228, 11.077], [4.898, 4.13, 9.029], [9.509, 2.002, 11.298], [6.743, 2.852, 5.907], [3.355, 4.049, 6.49], [0.246, 4.262, 11.707], [0.94, 9.397, 7.74], [4.732, 4.597, 5.801], [8.635, 9.6, 5.889], [7.636, 8.358, 9.793], [5.088, 9.746, 23.067], [0.766, 3.082, 19.984], [1.214, 8.089, 21.004], [10.588, 1.443, 17.479], [9.975, 4.529, 19.402], [7.857, 1.0, 24.827], [2.559, 9.744, 22.861], [1.317, 2.747, 24.449], [7.856, 8.002, 24.839], [2.604, 8.51, 16.339], [7.856, 4.495, 24.833], [5.413, 4.5, 24.876], [4.984, 0.906, 19.322], [5.413, 7.994, 24.878], [5.092, 2.749, 23.062], [9.334, 9.828, 19.475], [6.47, 1.153, 20.681], [9.016, 4.498, 21.222], [8.979, 1.095, 21.239], [0.338, 6.863, 12.548], [6.562, 2.747, 24.456], [10.335, 9.746, 23.07], [9.507, 7.261, 15.985], [3.168, 7.076, 18.759], [7.568, 2.846, 20.855], [5.414, 0.999, 24.878], [7.808, 6.255, 22.878], [6.56, 9.746, 24.459], [3.64, 2.745, 13.474], [3.83, 7.954, 21.139], [10.164, 1.225, 19.547], [1.311, 6.247, 24.452], [2.584, 2.627, 20.687], [2.482, 9.684, 20.702], [3.781, 0.907, 21.23], [3.973, 7.997, 23.347], [6.556, 6.248, 24.459], [3.29, 4.534, 21.129], [1.346, 9.25, 18.798], [9.22, 7.998, 23.36], [3.162, 5.072, 15.046], [7.806, 9.748, 22.874], [7.368, 6.183, 20.687], [5.09, 6.249, 23.059], [10.669, 4.501, 24.88], [0.827, 5.936, 19.858], [2.61, 8.0, 24.825], [6.438, 4.401, 20.884], [10.336, 6.25, 23.066], [2.53, 6.367, 20.751], [7.676, 9.779, 20.699], [3.677, 2.395, 19.114], [3.976, 4.498, 23.344], [1.3, 0.787, 20.602], [8.946, 7.979, 21.206], [2.563, 2.749, 22.861], [6.475, 8.056, 20.936], [2.61, 4.494, 24.818], [5.214, 8.065, 19.312], [3.978, 0.997, 23.344], [9.224, 4.499, 23.359], [10.67, 0.998, 24.878], [10.339, 2.751, 23.066], [1.315, 9.744, 24.451], [0.471, 7.25, 17.513], [9.227, 0.998, 23.356], [2.61, 0.995, 24.815], [3.85, 9.753, 19.162], [10.185, 7.888, 19.626], [2.56, 6.253, 22.865], [10.667, 7.995, 24.883], [7.812, 2.753, 22.872], [7.103, 8.759, 16.604], [8.538, 5.4, 16.017], [6.053, 6.284, 19.114], [8.553, 8.352, 17.482], [6.104, 5.442, 16.586], [6.452, 9.711, 19.053], [7.588, 7.818, 15.272], [4.872, 3.302, 15.947], [5.886, 5.618, 14.061], [2.063, 5.733, 10.606], [8.836, 6.247, 19.219], [0.535, 2.78, 16.555], [10.012, 3.196, 15.166], [2.356, 7.197, 14.259], [5.472, 6.959, 13.234], [3.468, 3.469, 15.09], [7.3, 2.522, 15.545], [5.826, 1.58, 17.623], [2.027, 8.029, 17.773], [7.075, 10.394, 16.062], [10.868, 4.125, 17.507], [5.052, 0.894, 14.604], [8.759, 2.797, 19.187], [6.178, 1.47, 15.945], [10.232, 8.43, 14.512]]}, "run_times": ["melt and quench of 2 cells with the learned potential PET-MAD, 64 runs (169 atoms): 2,301 to 7,429 s each on 4 vCPUs (AMD EPYC, Intel Xeon).", "r²SCAN relaxation, 128 runs (169 atoms): 111 to 795 s each on 16 vCPUs (AMD EPYC, Intel Xeon).", "HSE06 single point, 4 runs (169 atoms): 723 to 1,147 s each on 16 vCPUs (AMD EPYC, Intel Xeon)."]}